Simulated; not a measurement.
{"formula": "(NH4)2Fe(SO4)2·6H2O", "space_group": "P2_1/c", "property": "orbital make-up of the electronic states", "method": {"name": "r²SCAN+U+rVV10 (U = 2.5 eV on Fe), with Löwdin's projections of the states", "program": "our DFT code", "known_error": "In our tests on eleven compounds of Cr to Ni, VASP's U, which acts on other orbitals than our DFT code's, gave the d states 1 to 9 points more of the valence edge, in one made the lowest empty state another band's, and moved the d states' centre up by up to 0.4 eV and the anion's p down by up to 0.6 in the five where those were compared, while another choice of orbitals often changes a share by 10 to 60% of itself."}, "notes": ["Our DFT code projects the states on free atoms' orbitals, made orthogonal by Löwdin's method, and our own script averages over energy, so counts and shares are approximate.", "A shell's centre is the mean energy of the middle 80% of its filled states, over all its element's atoms, and its marks are the means around their 10% and 90% points. Its count includes its share of the bonds, so a formally empty shell has one too.", "Energies are from the valence-band top, and states are counted down to −12 eV. A shell may have gaps between its marks, so its centre is a mean and needn't be a level. Weight in a distant band can pull a mark far out, and the centre too.", "The U lowers the filled states of the shell that it acts on and raises the empty ones, so these figures depend on its size.", "The shares of the highest filled and the lowest empty state are means over any states that are degenerate with them. Those within 0.3 eV can differ, since a flatter band nearby can outweigh that state.", "The rest of the states lies in shells that aren't named, such as most elements' outer s, or in no orbital, as between the atoms. At the lowest empty state it is so large that the named shells are a poor description. Most metals' empty p shells aren't projected on, so their neighbours' counts and shares take in part of that weight.", "The remaining notes are on the crystal's structure and ground state.", "In our tests on oxides, the gap in r²SCAN with a U missed measured ones by 0.5 eV on average, and was about as often too wide as too narrow.", "r²SCAN+U+rVV10 can choose the wrong magnetic order, or give one to a crystal that really has none."], "caution": "Some of these results are doubtful; see the notes after them.", "values": {"filled_shells": {"N 2p": {"electrons_per_atom": 4.2, "centre_eV": -8.88, "lower_mark_eV": -9.4, "upper_mark_eV": -6.6}, "H 1s": {"electrons_per_atom": 0.4, "centre_eV": -9.06, "lower_mark_eV": -10.0, "upper_mark_eV": -7.0}, "Fe 3d": {"electrons_per_atom": 6.2, "centre_eV": -3.1, "lower_mark_eV": -6.2, "upper_mark_eV": -0.2}, "S 3p": {"electrons_per_atom": 1.2, "centre_eV": -7.9, "lower_mark_eV": -9.5, "upper_mark_eV": -5.9}, "O 2p": {"electrons_per_atom": 5.0, "centre_eV": -5.18, "lower_mark_eV": -9.2, "upper_mark_eV": -2.5}}, "shares_within_0.3_eV_of_the_valence_band_top_percent": {"Fe 3d": 95, "O 2p": 4, "H 1s": 1, "the rest": 1}, "shares_within_0.3_eV_of_the_conduction_band_bottom_percent": {"Fe 3d": 92, "H 1s": 3, "O 2p": 2, "the rest": 4}, "shares_of_the_highest_filled_state_percent": {"Fe 3d": 95, "O 2p": 4, "H 1s": 1, "the rest": 1}, "shares_of_the_lowest_empty_state_percent": {"H 1s": 48, "O 2p": 2, "the rest": 51}, "other_spins_edge_below_the_valence_band_top_eV": 1.4, "other_spins_edge_above_the_conduction_band_bottom_eV": 0.03, "top_and_bottom_have_opposite_spins": true}, "structure": {"cell": {"a": 6.25, "b": 12.287, "c": 9.055, "beta": 106.99}, "sites": [["N", "4e", 0.3549, 0.1597, 0.6443], ["H", "4e", 0.0051, 0.6922, 0.6452], ["H", "4e", 0.0626, 0.5994, 0.7712], ["H", "4e", 0.1005, 0.1188, 0.2659], ["H", "4e", 0.1923, 0.1692, 0.5768], ["H", "4e", 0.3235, 0.0903, 0.2264], ["H", "4e", 0.3277, 0.6494, 0.5258], ["H", "4e", 0.3445, 0.5602, 0.4079], ["H", "4e", 0.3788, 0.0793, 0.679], ["H", "4e", 0.3889, 0.2098, 0.7387], ["H", "4e", 0.4565, 0.1794, 0.5766], ["Fe", "2a", 0, 0, 0], ["S", "4e", 0.265, 0.6279, 0.0844], ["O", "4e", 0.0309, 0.1172, 0.8341], ["O", "4e", 0.0545, 0.6729, 0.1046], ["O", "4e", 0.1671, 0.1122, 0.1813], ["O", "4e", 0.2187, 0.5583, 0.9471], ["O", "4e", 0.3079, 0.571, 0.5051], ["O", "4e", 0.3847, 0.5635, 0.2235], ["O", "4e", 0.4134, 0.7201, 0.07]], "relaxed_in": "r²SCAN+U+rVV10 (U = 2.5 eV on Fe)", "starting_structure": "a measured one from the Crystallography Open Database"}, "ground_state": {"method": "r²SCAN+U+rVV10", "program": "our DFT code", "energy_above_hull_meV_per_atom": 0, "magnetic_order": "ferromagnetic", "kind_of_order_is_decided_in_this_method": false}, "notes_on_the_results": {"notes": ["What a shell has below the lowest energy that is counted, as in the 2s bands of N, O and F, is left out, so its count can be short. That limit may run through a band here, so the marks and centres of H 1s may depend on it.", "The remaining notes are on the crystal's structure and ground state.", "The magnetic order is undecided, since the lowest states are too close to rank with confidence.", "The electrons with a U may settle in several states, and this is the lowest that a search found in this cell."]}, "run_times": {"this_property": ["Our DFT code, r²SCAN+U+rVV10 single point with density of states (78 atoms, 45 k-points, 350-point k-mesh for the density of states, spin-polarised): 7.6 min on 16 vCPUs (Intel Xeon)."]}}